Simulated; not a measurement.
{"subject": "MgZnO₂ with In on 12.5% of the Zn sites (2.6×10²¹ cm⁻³)", "series": ["Dopants on 12.5% of the Zn sites of MgZnO₂ (2.6×10²¹ cm⁻³)", "In on Zn in MgZnO₂"], "host": {"name": "MgZnO₂", "space_group": "Pmc2_1", "conventional_vectors_ang": {"a": [-3.265, 0.0, 0.0], "b": [0.0, 5.614, 0.0], "c": [0.0, 0.0, -5.153]}, "about": "Its lattice was relaxed beforehand in our DFT code, with r²SCAN. It's an ordered model of an alloy whose real crystals are usually disordered.", "conduction_edge_at": "Γ", "valence_edge_at": "Γ"}, "cell": {"about": "One neutral dopant in a periodic cell with the undoped lattice, so the dopants form an ordered array, all of them substitutional, with no pairs, clusters or compensating defects. It doesn't show whether so much can be dissolved, or how much of it would be active in a real sample. In particular, one neutral dopant can't form a negative DX centre by taking another's electron.", "formula": "Mg8Zn7O16In", "nearest_dopants_apart_ang": 7.6, "vectors_ang": [[0.0, -5.614, 5.153], [0.0, 5.614, 5.153], [-6.529, 0.0, -5.153]]}, "structure": {"method": "r²SCAN in VASP 6.6.1 (our patched build), on a k-mesh of 4×4×4, shifted off Γ, with our own optimiser. PBEsol first relaxed 6 starts with no symmetry in a cell of 64 atoms: the dopant on its site, with its neighbours moved out or in, with a bond broken in either of two ways, and shaken. r²SCAN then relaxed the lowest few there, each with the symmetry that it nearly had, and the best once more with no symmetry and a bond stretched. The lowest, and up to three others that might be lower at this concentration, were then relaxed in this cell. A form with less symmetry is taken only if it's lower by about 0.03 eV. In r²SCAN, a dopant whose valence differs from the replaced atom's began with a moment, and unless one is given lost it, or was lower without it. A hybrid's own relaxation, which wasn't run, might trap a carrier that this leaves free.", "site": "Zn site, beside 4 O", "point_group": "m", "keeps_the_site's_symmetry": true, "dopant's_move_ang": 0.04, "bonds_ang": ["O 2.086", "O 2.094", "O 2.094", "O 2.112"], "the_replaced_atom's_bonds_ang": ["O 1.972", "O 1.983", "O 1.983", "O 1.991"], "atoms_near_the_dopant_ang": ["In 0.000 0.000 0.000", "O 0.000 1.997 0.604", "O -1.719 -1.013 0.636", "O 1.719 -1.013 0.636", "O 0.000 -0.010 -2.112", "O 0.000 0.003 3.081", "Mg 1.659 -0.926 2.606", "Mg -1.659 -0.926 2.606", "Zn 0.000 1.925 2.614", "Mg -1.653 -0.917 -2.665", "Mg 1.653 -0.917 -2.665", "Zn 0.000 1.916 -2.652", "Mg -1.651 2.827 -0.034", "Mg 1.651 2.827 -0.034", "Zn -3.281 0.019 -0.041", "Zn 3.280 0.019 -0.041", "Mg 1.665 -2.858 -0.034", "Mg -1.665 -2.858 -0.034", "O 0.000 -3.712 0.517", "O 1.652 -2.759 -1.994", "O -1.652 -2.759 -1.994", "O -3.240 1.879 0.565", "O 3.240 1.879 0.565"]}, "lattice_strain": {"method": "r²SCAN in VASP 6.6.1 (our patched build): the doped cell's stress, less the undoped cell's and corrected for the plane waves' cutoff and the forces left on its atoms, over the host's stiffness. This is the strain that would free the cell, to first order, averaged over the dopant's orientations. It includes the free carriers' own effect. The bands below are at the undoped lattice, and the gap's further change is the undoped host's under this strain, in r²SCAN.", "known_error": "Against measured lattices, for 17 dopants in Si, Ge, diamond, GaAs, GaSb and two oxides, the median error in the strain over the dopants' density was 0.25 Å³, or 9%, with every sign right, which passed our check. In those oxides, Nb's in SrTiO₃ was 1% too large, and Sn's in In₂O₃ 37% too small. It has no layered host.", "mean_linear_strain_percent": 0.94, "by_axis_percent": {"along a": 0.788, "along b": 1.026, "along c": 1.006}, "linear_strain_over_the_dopants'_density_ang3": 3.55, "gap's_further_change_eV": -0.093}, "bands": {"method": "Each method is a self-consistent run in VASP 6.6.1 (our patched build) on the structure above, with a Gaussian smearing of 0.08 eV and no spin–orbit coupling. Our own script unfolds its orbitals by projecting them on the host's Bloch states. A doped cell's band edge is where most of the weight of the host's edge state has gone, so the dopant's own states may lie in the gap beyond it. Where the dopant splits degenerate states, an edge or valley is the mean of those that fold onto one k-point of the cell. Changes are from the same cell with no dopant, and an edge's own shift is against the mean potential at the cores of the host's atoms beyond the dopant's neighbours. A share on an atom is that of the weight within all the atoms' spheres. Carriers count as free where over half of their orbital (or 35%, if that gives a whole number of them) lies on the host's few states nearest the edge, or nearly all on its nearest dozen, and the edge itself holds some. Two filled orbitals that share one such state evenly count as one. The plane waves reach 430 eV, with the PAW files In_d_GW, Mg_GW, O_GW and Zn_GW. The undoped host's Fermi surface for that many carriers comes from fine k-meshes of its primitive cell, in the same method, at 0 K, and gives the rigid bands' values. The unfolded band's shift and slope at one pair of k-points then give the values with the dopant, and those with the same carriers in a uniform background in its place. Those points lie away from the array's Bragg planes, on HSE06's surface for the nearest of 0.5, 1, 2 or 3 carriers in the cell. An ordered array also slows an orbital just by mixing in the host's states that it folds nearby, as a random alloy wouldn't. So the slope is divided by that which the same mixture of up to 14 of the nearest would have in the rigid bands. The Fermi level and the edges keep the array's repulsion between those states, except among nearly level ones, whose mean is taken. The optical mass is ne²/ε₀ωp², with ωp unscreened, so a measured plasma edge lies lower by about √ε∞. It has no enhancement by phonons. None of these functionals has the carriers' dynamical screening, which narrows a real doped crystal's gap, and only the hybrid has part of their exchange. The absorption edge is the lowest vertical transition that the carriers don't block, whether or not it's allowed, with no excitons or band tails. The band that holds no carriers is taken to shift as its edge does. The array folds host states near the conduction edge onto each other, and the dopant's self-consistent potential mixes them. The scattering potential is the root-mean-square matrix element between those that first become nearly level, about 1.88 eV from the edge and 0.96 Å⁻¹ apart, times the cell's volume. Where a second band is nearly level at the same wavevector, the mean includes the element with it too, which may be zero by symmetry. In the Born approximation the rate of scattering between them goes as its square. It isn't a mobility, and says nothing of scattering between other states. It's left out where the dopant mixes them strongly with further levels.", "known_error": "The masses missed our check against measured plasma energies: for 10 pairs of host and dopant, HSE06's median error was 32%, and the meta-GGAs' 19 to 34%. In HSE06, Mo in In₂O₃ got no mass, and counts as a miss. P in Ge was within 1%, Sn in In₂O₃ about 10% too light, C in GaAs 45% too heavy, and Nb in SrTiO₃ 65% too light. Two labs' masses for Al in ZnO themselves differ by a factor of 1.8. The rise of the absorption edge, or of the Fermi level over the valence edge, missed our check: for 10 donors in oxides and GaN, HSE06's was always above the measured one, by a median of 0.24 eV, or 82%, and the meta-GGAs' by 0.23 to 0.29 eV. It had the right order in 39 of the 41 pairs of one lab's samples that differ by over 0.05 eV. The gap's narrowing by carriers missed our check: for Si in β-Ga₂O₃ and Zn in GaAs, HSE06 gave only about 12% of that inferred from measurements, and the meta-GGAs about 5%. In our tests on F in ZnO and Al in Si, a cutoff of 620 eV with finer grids moved the meta-GGAs' change of gap, Fermi level and mass by at most 1%. For Al in 54 atoms of Si, a finer k-mesh moved HSE06's by 3%, 1% and under 1%. The array's shape matters. For 147 dopants in two shapes of cell, scaled to one concentration, r²SCAN's change of gap differed by a median of 0.012 eV (28% of it), and for one in ten by over 0.04 eV, or more than its own size. Between two shapes of cell, for 120 donors and acceptors in r²SCAN, the dopant's effect on the Fermi level differed by a median of 0.006 eV (2% of its depth), and for one in ten by over 0.04 eV (9%). Its effect on the mass differed by under 4% of the mass for nine in ten.", "HSE06, a screened hybrid": {"k_mesh": "3×3×3, through Γ", "spin": "It was run without spin.", "outcome": "Each dopant gives 1 free electron to the host's conduction band, or 2.6×10²¹ cm⁻³.", "undoped_gap_eV": 3.845, "gap_change_eV": -0.546, "conduction_edge": {"shift_eV": -0.662, "weight_kept_percent": 95, "on_the_dopant_percent": 17.0}, "valence_edge": {"shift_eV": -0.116, "weight_kept_percent": 95, "on_the_dopant_percent": 0.3}, "free_electrons": {"with_the_dopant": {"fermi_level_above_the_conduction_edge_eV": 1.502, "fermi_level_above_the_valence_edge_eV": 4.8, "absorption_edge's_rise_eV": 0.976, "optical_mass_in_electron_masses": 0.562, "unscreened_plasma_energy_eV": 2.55}, "undoped_in_a_uniform_background": {"gap_change_eV": -0.304, "fermi_level_above_the_conduction_edge_eV": 1.692, "absorption_edge's_rise_eV": 1.409, "optical_mass_in_electron_masses": 0.547, "unscreened_plasma_energy_eV": 2.58}, "undoped_with_rigid_bands": {"fermi_level_above_the_conduction_edge_eV": 1.589, "absorption_edge's_rise_eV": 1.609, "optical_mass_in_electron_masses": 0.575, "optical_mass_by_axis": {"along a": 0.566, "along b": 0.584, "along c": 0.574}, "unscreened_plasma_energy_eV": 2.52, "states_at_the_fermi_level_per_eV_cm3": 3.3e+21}}, "band_at_the_fermi_surface": {"slope_over_the_undoped_band's": 1.02, "with_only_the_seven_nearest_put_down_to_the_array": 1.0, "with_the_array's_own_slowing": 0.78, "weight_kept_percent": 75, "on_the_dopant_percent": 26.0, "mostly_in_its_shell": "s", "on_the_replaced_atom_when_undoped_percent": 3.9}, "scattering_potential_for_electrons_eV_ang3": 140.0, "notes": ["The dopant's effect on the Fermi level's depth is uncertain. Against the uniform background it's -0.19 eV by the sampled k-points, but -0.15 eV by the two cells' own k-meshes, of a depth of 1.50 eV."]}, "r²SCAN, a meta-GGA": {"k_mesh": "6×6×6, shifted off Γ", "spin": "It was run without spin.", "outcome": "Each dopant gives 1 free electron to the host's conduction band, or 2.6×10²¹ cm⁻³.", "undoped_gap_eV": 2.657, "gap_change_eV": -0.296, "conduction_edge": {"shift_eV": -0.402, "weight_kept_percent": 96, "on_the_dopant_percent": 18.0}, "valence_edge": {"shift_eV": -0.106, "weight_kept_percent": 94, "on_the_dopant_percent": 0.3}, "free_electrons": {"with_the_dopant": {"fermi_level_above_the_conduction_edge_eV": 1.408, "fermi_level_above_the_valence_edge_eV": 3.768, "absorption_edge's_rise_eV": 1.128, "optical_mass_in_electron_masses": 0.623, "unscreened_plasma_energy_eV": 2.42}, "undoped_in_a_uniform_background": {"gap_change_eV": -0.062, "fermi_level_above_the_conduction_edge_eV": 1.576, "absorption_edge's_rise_eV": 1.53, "optical_mass_in_electron_masses": 0.599, "unscreened_plasma_energy_eV": 2.47}, "undoped_with_rigid_bands": {"fermi_level_above_the_conduction_edge_eV": 1.563, "absorption_edge's_rise_eV": 1.579, "optical_mass_in_electron_masses": 0.601, "optical_mass_by_axis": {"along a": 0.591, "along b": 0.612, "along c": 0.599}, "unscreened_plasma_energy_eV": 2.47, "states_at_the_fermi_level_per_eV_cm3": 3.4e+21}, "rigid_bands'_change_with_spin_orbit_coupling": {"fermi_level's_depth_eV": -0.001, "optical_mass_percent": 0}}, "band_at_the_fermi_surface": {"slope_over_the_undoped_band's": 0.96, "with_only_the_seven_nearest_put_down_to_the_array": 0.95, "with_the_array's_own_slowing": 0.74, "weight_kept_percent": 75, "on_the_dopant_percent": 28.0, "mostly_in_its_shell": "s", "on_the_replaced_atom_when_undoped_percent": 3.9}, "scattering_potential_for_electrons_eV_ang3": 120.0, "notes": ["The dopant's effect on the Fermi level's depth is uncertain, as another method's note shows."]}, "TASK, a meta-GGA made for band gaps": {"k_mesh": "6×6×6, shifted off Γ", "spin": "It was run without spin.", "outcome": "Each dopant gives 1 free electron to the host's conduction band, or 2.6×10²¹ cm⁻³.", "undoped_gap_eV": 3.776, "gap_change_eV": -0.482, "conduction_edge": {"shift_eV": -0.588, "weight_kept_percent": 93, "on_the_dopant_percent": 18.0}, "valence_edge": {"shift_eV": -0.106, "weight_kept_percent": 94, "on_the_dopant_percent": 0.3}, "free_electrons": {"with_the_dopant": {"fermi_level_above_the_conduction_edge_eV": 1.246, "fermi_level_above_the_valence_edge_eV": 4.541, "absorption_edge's_rise_eV": 0.779, "optical_mass_in_electron_masses": 0.629, "unscreened_plasma_energy_eV": 2.41}, "undoped_in_a_uniform_background": {"gap_change_eV": -0.184, "fermi_level_above_the_conduction_edge_eV": 1.511, "absorption_edge's_rise_eV": 1.34, "optical_mass_in_electron_masses": 0.593, "unscreened_plasma_energy_eV": 2.48}, "undoped_with_rigid_bands": {"fermi_level_above_the_conduction_edge_eV": 1.484, "absorption_edge's_rise_eV": 1.498, "optical_mass_in_electron_masses": 0.599, "optical_mass_by_axis": {"along a": 0.585, "along b": 0.621, "along c": 0.593}, "unscreened_plasma_energy_eV": 2.47, "states_at_the_fermi_level_per_eV_cm3": 3.4e+21}}, "band_at_the_fermi_surface": {"slope_over_the_undoped_band's": 0.95, "with_only_the_seven_nearest_put_down_to_the_array": 0.93, "with_the_array's_own_slowing": 0.63, "weight_kept_percent": 65, "on_the_dopant_percent": 28.0, "mostly_in_its_shell": "s", "on_the_replaced_atom_when_undoped_percent": 4.3}, "notes": ["The dopant's effect on the Fermi level's depth is uncertain, as another method's note shows.", "The mass with the dopant is rough, and may change much with the cell, since the band keeps only 65% of its weight at the sampled k-points."]}, "LAK, a meta-GGA made for gaps and bonding": {"k_mesh": "6×6×6, shifted off Γ", "spin": "It was run without spin.", "outcome": "Each dopant gives 1 free electron to the host's conduction band, or 2.6×10²¹ cm⁻³.", "undoped_gap_eV": 2.852, "gap_change_eV": -0.277, "conduction_edge": {"shift_eV": -0.382, "weight_kept_percent": 96, "on_the_dopant_percent": 18.0}, "valence_edge": {"shift_eV": -0.106, "weight_kept_percent": 94, "on_the_dopant_percent": 0.3}, "free_electrons": {"with_the_dopant": {"fermi_level_above_the_conduction_edge_eV": 1.398, "fermi_level_above_the_valence_edge_eV": 3.973, "absorption_edge's_rise_eV": 1.134, "optical_mass_in_electron_masses": 0.618, "unscreened_plasma_energy_eV": 2.43}, "undoped_in_a_uniform_background": {"gap_change_eV": -0.029, "fermi_level_above_the_conduction_edge_eV": 1.561, "absorption_edge's_rise_eV": 1.545, "optical_mass_in_electron_masses": 0.595, "unscreened_plasma_energy_eV": 2.48}, "undoped_with_rigid_bands": {"fermi_level_above_the_conduction_edge_eV": 1.553, "absorption_edge's_rise_eV": 1.566, "optical_mass_in_electron_masses": 0.596, "optical_mass_by_axis": {"along a": 0.587, "along b": 0.606, "along c": 0.595}, "unscreened_plasma_energy_eV": 2.47, "states_at_the_fermi_level_per_eV_cm3": 3.4e+21}}, "band_at_the_fermi_surface": {"slope_over_the_undoped_band's": 0.96, "with_only_the_seven_nearest_put_down_to_the_array": 0.95, "with_the_array's_own_slowing": 0.75, "weight_kept_percent": 76, "on_the_dopant_percent": 27.0, "mostly_in_its_shell": "s", "on_the_replaced_atom_when_undoped_percent": 4.0}, "scattering_potential_for_electrons_eV_ang3": 120.0, "notes": ["The dopant's effect on the Fermi level's depth is uncertain, as another method's note shows."]}, "agreement": "The methods agree on the number of free carriers. At the undoped lattice the gap narrows in HSE06, r²SCAN, TASK and LAK. Against the rigid bands', the optical mass changes by no more than 8% in HSE06, r²SCAN, TASK and LAK."}, "run_times": ["PBEsol relaxation of a doped cell in VASP, 6 runs (64 atoms): 256 to 433 s each on 8 vCPUs (AMD EPYC, Intel Xeon).", "r²SCAN relaxation of a doped cell in VASP, 2 runs (64 atoms): 1,553 to 2,518 s each on 32 vCPUs (AMD EPYC).", "r²SCAN relaxation of a doped cell in VASP (32 atoms): 642 s on 16 vCPUs (AMD EPYC).", "r²SCAN bands of the doped cell in VASP (32 atoms): 530 s on 32 vCPUs (AMD EPYC).", "r²SCAN stress of the doped cell in VASP (32 atoms): 654 s on 32 vCPUs (AMD EPYC).", "r²SCAN stress of the undoped cell in VASP (32 atoms): 444 s on 32 vCPUs (AMD EPYC).", "r²SCAN bands of the undoped cell in VASP (32 atoms): 404 s on 32 vCPUs (AMD EPYC).", "r²SCAN bands of the undoped cell with carriers in a uniform background in VASP (32 atoms): 374 s on 32 vCPUs (Intel Xeon).", "TASK bands of the doped cell in VASP (32 atoms): 478 s on 32 vCPUs (AMD EPYC).", "TASK bands of the undoped cell in VASP (32 atoms): 360 s on 32 vCPUs (AMD EPYC).", "TASK bands of the undoped cell with carriers in a uniform background in VASP (32 atoms): 343 s on 32 vCPUs (AMD EPYC).", "LAK bands of the doped cell in VASP (32 atoms): 397 s on 32 vCPUs (AMD EPYC).", "LAK bands of the undoped cell in VASP (32 atoms): 574 s on 32 vCPUs (Intel Xeon).", "LAK bands of the undoped cell with carriers in a uniform background in VASP (32 atoms): 384 s on 32 vCPUs (AMD EPYC).", "HSE06 bands of the doped cell in VASP (32 atoms): 2,992 s on 32 vCPUs (Intel Xeon).", "HSE06 bands of the undoped cell in VASP (32 atoms): 1,768 s on 32 vCPUs (Intel Xeon).", "HSE06 bands of the undoped cell with carriers in a uniform background in VASP (32 atoms): 2,366 s on 32 vCPUs (AMD EPYC)."]}